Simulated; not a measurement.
{"formula": "KCu4AsS4", "space_group": "P2_1", "property": "point defect", "of": {"defect": "F on S's site", "site": ["S", "2a", 0.3438, 0.4379, 0.9481]}, "method": {"name": "HSE06 supercell at one k-point, with the atoms held where r²SCAN left them after a search in PBEsol, and corrected for its size", "program": "VASP 6.6.1, with our DFT code for the band gap and the permittivities, and pydefect 0.10.1 for the correction"}, "notes": ["Only the nearest neighbours are listed, so longer bonds may be left out.", "The remaining notes are on the crystal's structure and ground state.", "r²SCAN puts Cu's and Ag's filled d levels too high, so such a compound's gap is typically 0.6 to 1.1 eV too narrow, and can close."], "caution": "Some of these results are doubtful; see the notes after them.", "values": {"host_band_gap_eV": 2.25, "stable_charges": [1, 0, -1], "transition_levels": [{"charges": "+1/0", "above_valence_band_eV": 0.89, "below_conduction_band_eV": 1.35}, {"charges": "0/-1", "above_valence_band_eV": 1.17, "below_conduction_band_eV": 1.08}]}, "structure": {"cell": {"a": 6.498, "b": 6.388, "c": 9.571, "beta": 102.97}, "sites": [["K", "2a", 0.1749, 0, 0.1363], ["Cu", "2a", 0.1347, 0.4907, 0.3889], ["Cu", "2a", 0.2065, 0.143, 0.5462], ["Cu", "2a", 0.4242, 0.1156, 0.8739], ["Cu", "2a", 0.48, 0.8543, 0.514], ["As", "2a", 0.3014, 0.6392, 0.7474], ["S", "2a", 0.0375, 0.4421, 0.6017], ["S", "2a", 0.1138, 0.9059, 0.8082], ["S", "2a", 0.3438, 0.4379, 0.9481], ["S", "2a", 0.4391, 0.622, 0.341]], "relaxed_in": "r²SCAN", "starting_structure": "a measured one from the Crystallography Open Database"}, "ground_state": {"method": "r²SCAN", "program": "our DFT code", "energy_above_hull_meV_per_atom": 21, "magnetic_order": "none"}, "notes_on_the_results": {"notes": ["Charges from +1 to −1 were calculated, in a supercell of 80 atoms whose images lie 12.1 Å apart. There, at one mean-value k-point, away from Γ, VASP relaxed 14 defect structures with PBEsol, and then, with r²SCAN, the best at each charge that the defect held. A relaxation stops, often at its first step in the second functional, once it is predicted to gain under 4 meV more in the first or 8 meV in the second, and that gain is counted. One that runs out of steps may have up to 50 meV left. The size correction (after Kumagai and Oba) uses a static permittivity of 9.0 to 13.6 by axis. Of three sites it is on the one that is lowest at a charge of +1, by 0.49 and 1.25 eV in PBEsol. Its other charges were started only there, and on another site its levels may differ. Of the four sites that S has, only three were calculated.", "VASP then ran HSE06 on three of the defect's structures and on the perfect cell, with the atoms held. Those are the states that were stable in r²SCAN or might become so, and the hybrid hasn't tested any other charge. The valence-band top is the perfect cell's highest level, moved by r²SCAN's step from its k-point to the true top, and the gap of 2.2 eV is HSE06's by our DFT code.", "As the Fermi level rises through the gap, the defect's charge goes from +1 to 0, then −1. (+1/0) lies 0.89 eV above the valence-band top and 1.35 eV below the conduction-band bottom. (0/−1) lies 1.17 eV above the valence-band top and 1.08 eV below the conduction-band bottom.", "Counting from the valence-band top, the study from r²SCAN's energies, in the same gap, has (+1/0) at 0.82 eV; (0/−1) at 1.30 eV. Not all of that study's levels are settled.", "At a charge of +1, it has 1 As at 1.94 Å and 1 Cu at 2.36 Å, where S had 2 Cu at 2.28 to 2.30 Å and 1 As at 2.28 Å (of which 1 Cu is now 3.41 Å away), and lies 0.7 Å off the site, and one Cu atom has moved 0.7 Å away from the defect's site. At a charge of 0, with one unpaired electron and 60% of the atoms' spin on one As and one Cu, it has 1 Cu at 2.04 Å and 2 K at 2.62 to 2.65 Å, where S had 2 Cu at 2.28 to 2.30 Å and 1 As at 2.28 Å (of which 1 Cu is now 3.50 Å away and 1 As is now 3.25 Å away), and lies 0.9 Å off the site. At a charge of −1, it has 1 Cu at 2.06 Å and 2 K at 2.58 Å, where S had 2 Cu at 2.28 to 2.30 Å and 1 As at 2.28 Å (of which 1 Cu is now 3.28 Å away and 1 As is now 3.39 Å away), and lies 1.1 Å off the site, and one K atom has moved 0.8 Å towards the defect's site.", "At a charge of +1, HSE06 leaves a force of 0.7 eV/Å, net of any in the perfect cell, on an atom, so that state might gain up to some tenths of an eV by relaxing."], "on_the_method": {"known_error": "Twenty donors' levels were 0.13 eV from measured ones on average, but the eight deeper than 0.1 eV were 0.3 off and the worst 1.2."}}, "run_times": {"this_property": ["Our DFT code, r²SCAN single point (20 atoms, 24 k-points): 24 s on 4 vCPUs (AMD EPYC).", "Our DFT code, HSE06 single point with band energies (20 atoms, 48 k-points, bands at 4 k-points): 4.7 min on 32 vCPUs (AMD EPYC).", "Our DFT code, r²SCAN single point with band energies (20 atoms, 48 k-points, bands at 4 k-points): 16 s on 4 vCPUs (AMD EPYC).", "Our DFT code, r²SCAN DFPT Γ-point phonons, permittivity and Born charges with their ground state (20 atoms, 60 k-points, further k-points of its own for the field's response): 3.3 min on 16 vCPUs (AMD EPYC).", "pydefect, finite-size charge corrections, 15 runs: 2 to 4 s each on 4 vCPUs, summing to 37 s.", "Its runs, timed or not, include those on the perfect crystal, and the semilocal search for the defect's structures."]}}